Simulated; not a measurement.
{"formula": "In0.933Ru0.067Sb", "space_group": "F-43m", "property": "random alloy", "of": {"alloy": "In1-xRuxSb", "x": 0.067}, "method": {"name": "r²SCAN+rVV10 on a special quasirandom cell of 60 atoms, at 0 K and without the entropy of mixing; the gap is HSE06's without spin–orbit coupling, from that cell's highest filled level to its lowest empty one", "program": "The DFT code, and icet 4.0 for the arrangement", "known_error": "In our tests on 13 compounds of Ru, Rh or Os without moments, to which it gave under 2.3 eV, HSE06's gap was always wider than the measured one, by 0.35 eV on average."}, "notes": ["The gap is that of one small arrangement, whose outermost levels may lie on a few atoms, so it can differ in a larger cell.", "In our tests two codes' mixing energies differed by up to 1.3 meV per atom, which here would be 0.04 eV in the interaction parameter.", "Spin–orbit coupling is left out, which may narrow the gap.", "The cell holds only 2 Ru atoms, so it is a rough stand-in for a random alloy.", "The distances are means over each shared site's 4 nearest atoms.", "The formation energy is relative to fcc In, hcp Ru and rhombohedral Sb."], "caution": "Some of these results are doubtful; see the notes after them.", "structure": {"cell": {"a": 6.474}, "sites": [[{"In": 0.933, "Ru": 0.067}, "4a", 0, 0, 0], ["Sb", "4c", 0.25, 0.25, 0.25]], "relaxed_in": "r²SCAN+rVV10", "starting_structure": "one between the relaxed InSb and RuSb, both begun in the structure of InSb, which is a measured one from the Crystallography Open Database"}, "values": {"band_gap_eV": 0.54, "mixing_energy_meV_per_atom": 18.8, "interaction_parameter_eV_per_shared_site": 0.604, "formation_energy_eV_per_atom": -0.135, "net_spin_moment_μB_per_atom": 0.0, "density_g_per_cm3": 5.77, "volume_Å3_per_atom": 33.91, "volume_above_vegards_law_percent": -0.1, "mean_nearest_neighbour_distances_Å": {"In–Sb": 2.83, "Ru–Sb": 2.54}}, "ground_state": {"method": "r²SCAN+rVV10", "program": "dft", "energy_above_hull_meV_per_atom": 74}, "notes_on_the_results": {"notes": ["By a learned potential, RuSb would distort in this structure and gain 398 meV per atom. Its energy and volume leave that out, while the alloy's cell was free to distort, so the mixing energy may be too low, and the departure from Vegard's law may be the distortion's.", "Among measured and predicted phases the hull is of InSb (F-43m), RuSb2 (Pnnm) and RuIn3 (P4_2/mnm), and lies 55 meV per atom below the end members in this structure, from which the mixing energy is taken.", "Neither end member was found to have moments, and the cell was started with parallel spins on Ru. Another cell, which was started without spin, gave a mixing energy of 18.8 meV per atom, at x = 0.0667. No other start was tried, so a lower state may exist.", "The cell ended with next to no moment.", "The structure is the supercell's average, in InSb's symmetry, and the atoms lie up to 0.41 Å from its sites. A learned potential took the relaxation's first steps, and DFT finished it."]}, "run_times": {"this_property": ["The learned potential PET-MAD, first guess at the structure, which DFT may not use, 2 runs (2 atoms): 12 to 18 s each on 4 vCPUs (AMD EPYC).", "r²SCAN+rVV10 single point, 5 runs (2 atoms): from 7 s (6×6×6 k-mesh, light settings) to 16 s (5×5×5 k-mesh, spin-polarised) on 4 vCPUs (Intel Xeon), summing to 47 s.", "r²SCAN+rVV10 relaxation (2 atoms, 11×11×11 k-mesh, 4 steps): 10 s on 4 vCPUs (Intel Xeon).", "r²SCAN+rVV10 single point with band energies, 3 runs (2 atoms, 7×7×7 k-mesh): from 5 s (bands at 2 k-points) to 13 s (bands at 72 k-points) on 4 vCPUs (Intel Xeon), summing to 25 s.", "r²SCAN+rVV10+SOC single point with band energies (2 atoms, 6×6×6 k-mesh, bands at 7 k-points): 14 s on 4 vCPUs (Intel Xeon).", "r²SCAN+rVV10+SOC single point with density of states (2 atoms, 2,000 k-points): 21 s on 4 vCPUs (Intel Xeon 6975P-C).", "r²SCAN+rVV10 single point, 8 runs: from 4 s (2 atoms, 5×5×5 k-mesh, spin-polarised) to 13 s (4 atoms, 500 k-points, spin-polarised, light settings) on 4 vCPUs (AMD EPYC), summing to 59 s.", "r²SCAN+rVV10 single point, 2 runs (60 atoms, 4×4×4 k-mesh): 4.0 to 5.3 min each on 16 vCPUs (AMD EPYC).", "r²SCAN+rVV10 relaxation, 5 runs (2 atoms): from 6 s (12×12×12 k-mesh, 5 steps) to 12 s (16×16×16 k-mesh, 3 steps) on 4 vCPUs (AMD EPYC), summing to 46 s.", "r²SCAN+rVV10 relaxation, 3 runs (60 atoms, 3×3×3 k-mesh, 5 steps): from 4.3 min to 8.7 min (spin-polarised) on 16 vCPUs (AMD EPYC), summing to 22 min.", "r²SCAN+rVV10 single point with band energies (2 atoms, 1,024 k-points, bands at 145 k-points): 9 s on 4 vCPUs (AMD EPYC).", "r²SCAN+rVV10 single point with band energies, 4 runs (60 atoms, 18 k-points): from 2.4 min (bands at 15 k-points) to 4.4 min (bands at 37 k-points) on 16 vCPUs (AMD EPYC), summing to 13 min.", "The learned potential PET-OMat, relaxations of the shaken end members, with the choice of their supercell (60 atoms): 2.9 min on 4 vCPUs (AMD EPYC).", "icet and the learned potential PET-OMat, search for a special quasirandom structure, and its relaxation to start DFT from (60 atoms): 41 s on 4 vCPUs (AMD EPYC).", "HSE06 single point with band energies (60 atoms, 4 k-points, bands at 3 k-points): 4.6 min on 32 vCPUs (AMD EPYC).", "Together these used 15 vCPU-hours.", "Of these, the runs added for a random alloy's supercell (methods run: a learned potential, r²SCAN+rVV10, HSE06) used 15 vCPU-hours.", "A calculation may also rest on runs that weren't added for it.", "Its runs, timed or not, include those on its pure end members."]}}